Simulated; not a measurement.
{"formula": "Cu4W3MoO16", "space_group": "P1", "property": "relaxed structure and formation energy", "method": {"name": "r²SCAN+U (U = 3 eV on Cu, 3 eV on W and 2.7 eV on Mo)", "program": "dft", "known_error": "On oxides, oxysalts and halides of mono- and divalent Cu in our tests, each left out of the fit of its elements' energies, it missed measured formation enthalpies by 0.02 eV per atom on average. Its competing phases and elements may have used any of our builds. Put on one zero, their energies agreed within 0.13 meV per atom in nine of ten, but about one magnetic run in fifty ended in another state."}, "notes": ["A learned potential took the relaxation's first steps, and DFT finished it. No distortion of lower symmetry was looked for, except any that an order of spins or orbitals brings, so the crystal may be unstable against one.", "The values with spin–orbit coupling rest on a further run, with no atom moved and the spins started along c. All the others leave it out.", "The hull is built from a list of measured and predicted phases of these elements, in the same method. Most of those were relaxed by a learned potential and then loosely by DFT, which in a few left the potential's cell as it was.", "The energies of the metals with a U, and of O₂, F₂ and Cl₂, each have a shift that is fitted to measured formation enthalpies.", "A label such as Cu1 counts that element's sites, in the structure's order.", "The formation energy is relative to Cu's fitted energy, W's fitted energy, Mo's fitted energy and O₂'s fitted energy.", "Our list of phases has no other structure of this formula, so none was compared.", "The relaxed crystal is itself among the listed phases, one from the Materials Project.", "The formation energy isn't corrected for spin–orbit coupling.", "In our tests on ten oxides and oxychlorides of divalent Cu, the gap in r²SCAN with a U missed measured ones by 0.4 eV on average, and was from 1.0 too narrow to 0.4 too wide.", "r²SCAN+U can choose the wrong magnetic order, or give one to a crystal that really has none."], "caution": "Some of these results are doubtful; see the notes after them.", "structure": {"cell": {"a": 4.876, "b": 7.016, "c": 8.02, "alpha": 102.4, "beta": 92.92, "gamma": 90.35}, "sites": [["Cu", "1a", 0, 0, 0], ["Cu", "1a", 0.0037, 0.4989, 0.4954], ["Cu", "1a", 0.4937, 0.8363, 0.1496], ["Cu", "1a", 0.4946, 0.3366, 0.6469], ["W", "1a", -0.0072, 0.9928, 0.4766], ["W", "1a", 0.5022, 0.8428, 0.6721], ["W", "1a", 0.5031, 0.3438, 0.1739], ["Mo", "1a", -0.0077, 0.4932, 0.974], ["O", "1a", 0.1507, 0.2402, 0.5163], ["O", "1a", 0.1489, 0.7392, 0.0175], ["O", "1a", 0.1947, 0.9812, 0.7275], ["O", "1a", 0.196, 0.4803, 0.2302], ["O", "1a", 0.2949, 0.3549, 0.9222], ["O", "1a", 0.3008, 0.8546, 0.422], ["O", "1a", 0.344, 0.0952, 0.132], ["O", "1a", 0.3439, 0.5952, 0.6324], ["O", "1a", 0.6755, 0.3658, 0.3776], ["O", "1a", 0.6738, 0.5835, 0.1211], ["O", "1a", 0.6752, 0.8669, 0.8754], ["O", "1a", 0.6771, 0.085, 0.6215], ["O", "1a", 0.8164, 0.251, 0.0278], ["O", "1a", 0.8181, 0.751, 0.5276], ["O", "1a", 0.8177, 0.4689, 0.7739], ["O", "1a", 0.8203, 0.9678, 0.2732]], "relaxed_in": "r²SCAN+U (U = 3 eV on Cu, 3 eV on W and 2.7 eV on Mo)", "before_relaxation": {"source": "a calculated one from the Materials Project", "space_group": "P1", "cell": {"a": 4.971, "b": 7.091, "c": 8.136, "alpha": 102.82, "beta": 94.46, "gamma": 90.07}, "sites": [["Cu", "1a", 0, 0, 0], ["Cu", "1a", 0.0015, 0.4985, 0.4973], ["Cu", "1a", 0.5096, 0.8363, 0.15], ["Cu", "1a", 0.5105, 0.3369, 0.6507], ["W", "1a", 0.001, 0.9954, 0.4839], ["W", "1a", 0.5087, 0.8404, 0.666], ["W", "1a", 0.5098, 0.3422, 0.1676], ["Mo", "1a", 0.0027, 0.4958, 0.9798], ["O", "1a", 0.161, 0.2452, 0.5194], ["O", "1a", 0.161, 0.7445, 0.0202], ["O", "1a", 0.2, 0.9824, 0.7259], ["O", "1a", 0.2027, 0.4811, 0.2284], ["O", "1a", 0.3061, 0.3542, 0.9237], ["O", "1a", 0.3104, 0.8537, 0.4246], ["O", "1a", 0.3477, 0.0904, 0.1301], ["O", "1a", 0.3479, 0.5908, 0.6312], ["O", "1a", 0.6833, 0.3659, 0.377], ["O", "1a", 0.683, 0.585, 0.1201], ["O", "1a", 0.684, 0.8666, 0.8752], ["O", "1a", 0.6853, 0.0862, 0.6211], ["O", "1a", 0.8249, 0.2495, 0.0293], ["O", "1a", 0.8253, 0.7494, 0.5293], ["O", "1a", 0.8267, 0.4693, 0.775], ["O", "1a", 0.8266, 0.9681, 0.2746]]}}, "values": {"formation_energy_eV_per_atom": -1.697, "energy_above_hull_meV_per_atom": 0, "band_gap_eV": 1.94, "density_g_per_cm3": 7.18, "volume_Å3_per_atom": 11.15, "magnetic_order": "antiferromagnetic", "kind_of_order_is_decided_in_this_method": true, "net_moment_μB_per_formula_unit": 0.0, "band_gap_with_spin_orbit_eV": 1.93, "dimensions_of_bonding": 3, "is_polar": true, "nearest_neighbours_Å": {"Mo–O": 1.75, "W–O": 1.77, "Cu–O": 1.94}, "neighbours": {"Cu1, Cu2, Cu3 and Cu4": "6 O (4 at 1.94 to 2.00 and 2 at 2.35 to 2.50 Å) [CuO₆ octahedron, uneven bonds, angles 80 to 102°]", "W1, W2 and W3": "6 O at 1.77 to 2.23 Å [WO₆ octahedron, uneven bonds, angles 74 to 103°]", "Mo": "6 O at 1.75 to 2.26 Å [MoO₆ octahedron, uneven bonds, angles 73 to 105°]", "O1, O7 and O8": "1 W at 1.85 to 1.86 Å and 2 Cu at 1.97 to 1.99 Å", "O2": "1 Mo at 1.84 Å and 2 Cu at 1.98 and 2.00 Å", "O3 and O6": "2 W (1 at 1.81 and 1 at 2.21 Å) and 1 Cu at 2.40 to 2.41 Å", "O4": "1 W at 1.81 Å, 1 Mo at 2.26 Å and 1 Cu at 2.35 Å", "O5": "1 Mo at 1.79 Å, 1 W at 2.23 Å and 1 Cu at 2.44 Å", "O9, O11 and O16": "1 W at 1.77 Å and 2 Cu (1 at 1.94 to 1.95 and 1 at 2.42 to 2.46 Å)", "O10 and O13": "1 Cu at 1.96 Å, 1 W at 2.00 to 2.01 Å and 1 Mo at 2.02 to 2.04 Å", "O12 and O14": "1 Cu at 1.96 to 1.97 Å and 2 W at 2.00 to 2.02 Å", "O15": "1 Mo at 1.75 Å and 2 Cu at 1.95 and 2.50 Å"}, "shortest_distances_of_other_pairs_Å": {"Cu–Cu": 2.97, "W–W": 3.17, "W–Mo": 3.2, "Cu–W": 3.44, "Cu–Mo": 3.45}, "lowest_mixture_of_other_formulas": [{"formula": "CuWO4", "space_group": "P-1", "share_of_atoms": 0.75, "formation_energy_eV_per_atom": -1.744, "structure_is_from": "the Materials Project"}, {"formula": "CuMoO4", "space_group": "P-1", "share_of_atoms": 0.25, "formation_energy_eV_per_atom": -1.559, "structure_is_from": "the Materials Project"}], "energy_above_that_mixture_meV_per_atom": 0}, "notes_on_the_results": {"notes": ["Through its 6 O, each Cu shares edges with 2 Cu, and corners with 6 W and 2 Mo. Through their 6 O, W1 and W2 each share edges with 2 W, and corners with 8 Cu. Through its 6 O, W3 shares edges with 2 Mo, and corners with 8 Cu. Through its 6 O, Mo shares edges with 2 W, and corners with 8 Cu.", "Occupations of the d shells' natural orbitals, out of 1 for each spin, with U = 3 eV on Cu and 2.7 eV on Mo and 3 eV on W: Cu1, majority 1.00 × 2, 0.99 × 2, 0.98 and minority 1.00 × 2, 0.99, 0.98, 0.30; Cu2, majority 1.00 × 2, 0.99 × 2, 0.98 and minority 1.00 × 2, 0.99, 0.98, 0.29; Cu3, majority 1.00 × 2, 0.99 × 2, 0.98 and minority 1.00 × 2, 0.99, 0.98, 0.30; Cu4, majority 1.00, 0.99 × 3, 0.98 and minority 1.00, 0.99 × 2, 0.98, 0.30. Other sites are left out.", "The electrons with a U may settle in several states, and this is the lowest that a search found in this cell.", "Whether the band gap is direct is left open, since the calculated cell, of 48 atoms, is nearly 4 copies of a smaller one, whose bands it folds together."]}, "run_times": {"relaxation_and_ground_state": ["The learned potential PET-MAD, first guess at the structure, which DFT may not use (24 atoms): 24 s on 4 vCPUs (AMD EPYC).", "r²SCAN+U single point, 44 runs (spin-polarised): from 12 s (24 atoms, 48 k-points, light settings) to 98 s (48 atoms, 80 k-points) on 16 vCPUs (AMD EPYC), summing to 25 min.", "r²SCAN+U single point (24 atoms, 36 k-points, light settings): 23 s on 4 vCPUs (AMD EPYC).", "r²SCAN+U search for the lowest filling of the orbitals (24 atoms, 12 k-points, spin-polarised, light settings): 3.3 min on 4 vCPUs (AMD EPYC).", "r²SCAN+U search for the lowest filling of the orbitals (48 atoms, 8 k-points, spin-polarised, light settings): 24 s on 16 vCPUs (AMD EPYC).", "r²SCAN+U relaxation, 3 runs (spin-polarised): from 62 s (24 atoms, 45 k-points, 8 steps) to 2.5 min (48 atoms, 80 k-points, 5 steps) on 16 vCPUs (AMD EPYC), summing to 5.9 min.", "r²SCAN+U single point with band energies, 4 runs (48 atoms, spin-polarised): from 33 s (12 k-points, bands at 14 k-points) to 4.5 min (80 k-points, bands at 106 k-points) on 16 vCPUs (AMD EPYC), summing to 8.6 min.", "r²SCAN+U+SOC single point with band energies (48 atoms, 12 k-points, bands at 14 k-points): 98 s on 16 vCPUs (AMD EPYC).", "Together these used 11 vCPU-hours."]}}